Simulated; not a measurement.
{"formula": "K4ZnP2", "space_group": "R-3m", "property": "Bader charges", "method": {"name": "r²SCAN+rVV10, with Bader's analysis of the density", "program": "our DFT code", "known_error": "In our tests on over 100 crystals, our DFT code's and VASP's mean charges of an element differed by 0.01 e in the median, and by about 0.3 e at most, in perchlorates, where our DFT code's match a calculation with all the electrons."}, "notes": ["A Bader charge is not an oxidation state: in a salt it's usually smaller, and in an alloy it also counts how the atoms share the space.", "Our own script averages the atoms' charges, and gives any maximum of the density on a bond between two like atoms of a non-metal or metalloid to those atoms.", "The remaining notes are on the crystal's structure and ground state.", "The gap in r²SCAN+rVV10 is typically 20 to 30% too narrow, by our tests."], "structure": {"cell": {"a": 5.591, "c": 25.972}, "sites": [["K", "6c", 0, 0, 0.2084], ["K", "6c", 0, 0, 0.384], ["Zn", "3a", 0, 0, 0], ["P", "6c", 0, 0, 0.0844]], "relaxed_in": "r²SCAN+rVV10", "starting_structure": "a measured one from the Crystallography Open Database"}, "values": {"mean_charges_e": {"K": 0.75, "Zn": 0.08, "P": -1.54}, "mean_basin_volumes_Å3": {"K": 25.4, "Zn": 27.6, "P": 50.0}}, "ground_state": {"method": "r²SCAN+rVV10", "program": "our DFT code", "energy_above_hull_meV_per_atom": 0, "magnetic_order": "none"}, "notes_on_the_results": {"notes": ["The basins leave out 2% of the cell, where the density is under 0.001 electrons per bohr³."]}, "run_times": {"this_property": ["Our DFT code, r²SCAN+rVV10 single point with Bader charges (7 atoms, 196 k-points): 16 s on 4 vCPUs (AMD EPYC)."]}}